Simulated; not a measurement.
{"formula": "K3OsBr2F6", "space_group": "C2/m", "property": "magnetic ground state among collinear orders", "method": {"name": "r²SCAN", "program": "dft", "known_error": "On insulators without a U in our tests, it told rightly whether a magnet has a net moment or is an antiferromagnet in 124 of 135, missed measured ordered moments by 0.4 μB on average, and gave an order to 9 of 22 that really have none. Its competing phases and elements may have used any of our builds. Put on one zero, their energies agreed within 0.13 meV per atom in nine of ten, but about one magnetic run in fifty ended in another state."}, "notes": ["The moments are spins alone, and a site's is that within a sphere whose radius is about 0.4 of its atom's shortest bond. That holds only a third to three quarters of a 4d or 5d ion's spin.", "A label such as F1 counts that element's sites, in the structure's order.", "The values with spin–orbit coupling rest on a further run, with no atom moved and the spins started along c. All the others leave it out.", "With spin–orbit coupling a gap in r²SCAN is usually too narrow, so it needn't be nearer the real one than the gap without.", "The magnetic orders were compared without spin–orbit coupling, which is strong on Os, and can change which is lowest."], "caution": "Some of these results are doubtful; see the notes after them.", "structure": {"cell": {"a": 15.788, "b": 7.657, "c": 4.977, "beta": 93.73}, "sites": [["K", "2a", 0, 0, 0], ["K", "4f", 0.25, 0.25, 0.5], ["Os", "2d", 0, 0.5, 0.5], ["Br", "4i", 0.1973, 0, 0.9955], ["F", "4i", 0.3857, 0, 0.5983], ["F", "8j", 0.0296, 0.3204, 0.7482]], "relaxed_in": "r²SCAN", "starting_structure": "a calculated one from the Alexandria database"}, "values": {"magnetic_order": "antiferromagnetic", "kind_of_order_is_decided_in_this_method": true, "net_moment_μB_per_formula_unit": 0.0, "site_moments_μB": {"Os": [1.41, -1.41], "F1": [0.1, -0.1], "F2": [0.12, -0.12]}, "with_spin_orbit": {"sizes_of_spin_moments_μB": {"Os": 1.37}}, "without_it_on_the_same_k_points": {"sizes_of_spin_moments_μB": {"Os": 1.41}}, "list_of_orders": [{"order": "the ground state's order (spins opposed in all of the Os–Os pairs at 4.98 Å, none at 7.66 Å and none at 8.77 Å)", "energy_meV_per_magnetic_atom": -0.6}, {"order": "spins opposed in all of the Os–Os pairs at 4.98 Å, none at 7.66 Å and all at 8.77 Å", "energy_meV_per_magnetic_atom": -0.6}, {"order": "spins opposed in all of the Os–Os pairs at 4.98 Å, all at 7.66 Å and half at 8.77 Å", "energy_meV_per_magnetic_atom": -0.6}, {"order": "spins opposed in none of the Os–Os pairs at 4.98 Å, none at 7.66 Å and all at 8.77 Å", "energy_meV_per_magnetic_atom": 0.0}, {"order": "parallel spins", "energy_meV_per_magnetic_atom": 0}]}, "ground_state": {"method": "r²SCAN", "program": "dft", "energy_above_hull_meV_per_atom": 63}, "notes_on_the_results": {"notes": ["By their coarse meshes of k-points, the list's energies can be several meV off.", "The lowest orders that were compared lie within 1 meV per magnetic atom of each other, so in this method the crystal would order only below about 10 K, if at all, unless other pairs of spins couple more strongly.", "Spins are opposed in all of the Os–Os pairs at 4.98 Å. The spins form alternating (001) layers, 5.0 Å apart.", "This is the lowest state found from seven collinear starts. The list's distances and energies, per Os, are from rougher runs with fewer k-points, on the structure relaxed from parallel spins. With the full k-points, and relaxed only where that promised a gain, this state lies 0.6 meV per Os below parallel spins. Relaxing this order promised next to no gain, so its structure is the one to which the parallel start relaxed. The list leaves out further states, from 0.0 up.", "Without a U, the gap in r²SCAN of a compound with moments on an open d shell can be several times too narrow."]}}